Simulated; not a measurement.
{"formula": "NbPt6Zn", "space_group": "P4/mmm", "property": "optical response and colour of a metal", "method": {"name": "r²SCAN", "program": "dft", "known_error": "In our tests on 21 metals, its reflectance near 633 nm missed the measured one by 4 percentage points in the median, but by 19 to 28 in copper, TiN and AuAl₂, and in an earlier test by 38 in VN."}, "notes": ["The spectrum is that of independent particles, without local fields or spin–orbit coupling. The free electrons' damping isn't calculated, but taken as 0.1 eV. The transitions between bands are smeared by 0.1 eV, and their lifetimes, which would smooth peaks and dips, are left out.", "A reflectance is a flat surface's at normal incidence, and the colour is that of its mirror reflection in daylight. They and ε are means over polarisations. The film is free-standing and has that mean ε, and the sunlight is AM1.5G. The sphere is far smaller than the wavelength, and a value for a range is a mean over photon energy. The dip is the lowest clear local minimum from 390 to 750 nm, and its place is only rough.", "The lowest plasmon is taken as the first energy at which ε₁ rises through zero with an ε₂ under 2, or under 5 if that zero is sharp."], "values": {"unscreened_plasma_energy_of_free_electrons_eV": 3.4, "least_unscreened_plasma_energy_over_polarisations_eV": 3.3, "polarisation_of_plasmon_and_onset": "none, as they are those of the mean ε", "lowest_plasmon_eV": null, "interband_onset_eV": null, "reflectance_percent": {"450 nm": 66, "550 nm": 61, "633 nm": 57, "650 nm": 57}, "permittivity_at_633_nm": {"ε1": 11, "ε2": 32}, "dip_in_reflectance": {"wavelength_nm": 620, "reflectance_percent": 57}, "interband_ε2": {"0.5 eV": 17, "0.75 eV": 32, "1 eV": 50, "1.25 eV": 55, "1.5 eV": 40, "2 eV": 32, "3 eV": 25, "5 eV": 7.2}, "colour_CIELAB": {"L*": 82, "a*": -2, "b*": -4, "C*": 5}, "sunlight_absorbed_by_an_opaque_piece_percent": 38, "daylight_through_a_10_nm_film_percent": 10, "width_of_hyperbolic_range_eV": 0.0, "absorption_of_a_small_sphere_in_water_um2_per_um3": {"400 to 700 nm": 7.6, "700 to 1350 nm": 2.9}, "mean_interband_ε2_from_800_to_2500_nm": 42}, "structure": {"cell": {"a": 3.95, "c": 7.796}, "sites": [["Nb", "1a", 0, 0, 0], ["Pt", "1c", 0.5, 0.5, 0], ["Pt", "1d", 0.5, 0.5, 0.5], ["Pt", "4i", 0, 0.5, 0.2482], ["Zn", "1b", 0, 0, 0.5]], "relaxed_in": "r²SCAN", "starting_structure": "a calculated one from the Alexandria database"}, "ground_state": {"method": "r²SCAN", "program": "dft", "energy_above_hull_meV_per_atom": 0, "magnetic_order": "none"}, "notes_on_the_results": {"notes": ["The free electrons' plasma energy is 3.40 eV (3.4 across c and 3.3 along c). The mean ε₁ first rises through zero at 0.45 eV, but with an ε₂ of 28 that is too damped to count as a plasmon. The mean ε has no plasmon up to 24 eV.", "Up to 8 eV, the mean ε₂ of the transitions between bands has local peaks of 57 at 1.2 eV and 44 at 2.4 eV. It is already over 1 at 0.3 eV, the lowest energy that is looked at, so no onset is given.", "At 633 nm, depending on the polarisation, it reflects 59% across c and 54% along c, a contrast of 4 points by the unrounded values.", "The absorption of a small sphere of it in water has no strong, clear peak between 0.5 and 5 eV, but rises to 73 μm² per μm³ by 5 eV. The sphere's plasmon needs ε₁ near −3.5 and a small ε₂.", "From 2.41 eV to 2.61 eV, ε₁ is negative for one polarisation and positive for another. But to count as hyperbolic it has to be larger in size than ε₂ in both, and no such range is 0.05 eV wide. Within that stretch it comes nearest at 2.47 eV, where ε is −5.6 + 43i across c and 4.6 + 40i along c."]}, "run_times": {"this_property": ["r²SCAN single point with independent-particle optics (8 atoms, 486 k-points, 140 bands, k·p interpolation between the k-points): 90 s on 4 vCPUs (AMD EPYC)."]}}